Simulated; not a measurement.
{"material": "amorphous SiO₂/largely crystalline HfO₂ with an oxide layer of 50% Ga and 50% Nb", "family": "dipole layers between amorphous silica and largely crystalline hafnia", "design": {"dopant": "Ga", "codopant": "Nb", "share": 50}, "added_cations_1e14_per_cm2": {"Ga": 3.63, "Nb": 3.63}, "method": "Learned potentials made this structure. NEP89 quenched the two films, and PET-MAD relaxed them, and then, with every mass set to 25 u, melted the middle of the stack at 5000 K, held it at 3200 K for 4.5 ps, cooled it to 1400 K in 9 ps and then to 100 K, and relaxed it. r²SCAN at 500 eV (PAW, Γ point, dipole correction) then relaxed it for up to 12 steps, towards 0.12 eV/Å. Atoms tagged 0 stayed where the potentials put them, and those tagged 2 moved as one body. The undoped stacks' and crystalline oxides' values were calculated beforehand in the DFT code, with the same PAW files. A threshold shift is the vacuum step of a blank, which is the same stack with a layer of HfO₂, less this stack's.", "check_against_measurements": "This method missed its check: for six elements, differences between mean shifts were 0.32 V off, where 0.25 was allowed and predicting no change gives 0.44. That supports a large change's direction, and not its size. The other quantities are unchecked. No measured shift was compared for Ga. No measured shift was compared for Nb.", "limits": "There is no silicon channel, gate metal or fixed charge, and the layer was put at the interface by hand. The potentials have no explicit long-range electrostatics. PET-MAD's energies favour large dipoles more than r²SCAN's do, so it probably exaggerates differences between layers. The slab's free faces can set its gap. The melt's height is fixed by an assumed volume for each oxide, which the added thickness mostly repeats.", "note": "This is one small glass. Its step scatters from glass to glass by 0.6 to 1.2 V, depending on the layer, so only the mean of many is a prediction. A state's shares are as the DFT code divides it among the atoms, and another division would give other shares.", "zero_of_the_shifts": "The blank only adds HfO₂ to HfO₂, which should shift nothing, yet its vacuum step lies 0.26 ± 0.05 V from that of the stack with no layer, for an unknown cause. So the zero of these shifts is unsure by about that much, and those from the blank were mostly more negative than the measured ones. This layer's mean shift is negative from the blank and positive from the stack with no layer, so the calculation doesn't show which way it moves a threshold.", "threshold_shift_of_all_cells_V": {"mean": -0.053, "standard_error": 0.07, "cells": 127, "mean_from_the_stack_with_no_layer": 0.209}, "r2SCAN": {"vacuum_step_hafnia_less_silica_eV": -1.55, "slab_gap_eV": 3.879, "highest_filled_state_shares": {"O": 0.96, "Si": 0.0, "Hf": 0.03, "Nb": 0.01, "Ga": 0.0}, "lowest_empty_state_shares": {"O": 0.32, "Si": 0.0, "Hf": 0.09, "Nb": 0.57, "Ga": 0.02}, "threshold_shift_V": -0.124, "largest_force_left_eV_per_angstrom": 0.085, "dopants": {"Ga": {"effective_coordination_number": 4.43, "oxygen_bond_angstrom": 1.889, "share_of_its_oxygens_on_Si": 0.44, "share_of_its_oxygens_on_Hf": 0.19}, "Nb": {"effective_coordination_number": 4.01, "oxygen_bond_angstrom": 1.873, "share_of_its_oxygens_on_Si": 0.06, "share_of_its_oxygens_on_Hf": 0.5}}, "Si_O_Si_bridges": 44, "oxygens_on_one_Si": 8, "O_O_bonds": 0}, "structure_from_the_learned_potentials": {"cell_angstrom": [10.5, 10.5, 29.0], "elements": "O O O Si O O O Si Si Si O O O O Si O O O O O O O O O O Si Si O O O Si Si O Si O O Si O O O Si Si Si O Si O O Si O O O O O O O O Si O Si O O Si Si O Si O Si Si O Si O O O Hf O O Hf O O Hf O O O Hf O O Hf Hf Hf O O Hf Hf O O O Hf Hf O O O O O O O Hf O Hf Hf Hf O O O O O O O Hf O O Hf O O Hf O Hf O O O Hf Hf O Hf O O O O O O O O Hf Hf O O O O O Nb O O O O O Ga O Ga Ga Nb O O Nb O Nb O O Ga O", "tags": "100111011010110110000010100110101110001000001010011100100010110000110111221221111112122221112211212222122111121212221111221121111111212112222121111111111111111111111111", "positions_angstrom": [[6.374, 1.23, 11.473], [8.244, 7.063, 5.028], [1.873, 1.411, 6.848], [2.918, 1.768, 12.987], [3.477, 1.0, 14.317], [2.476, 6.337, 10.007], [1.326, 9.439, 7.117], [6.3, 7.834, 12.748], [9.651, 2.612, 9.464], [7.905, 9.722, 8.324], [7.073, 4.013, 11.505], [9.821, 8.393, 6.307], [6.913, 9.2, 12.139], [1.294, 1.953, 13.021], [4.308, 3.884, 6.237], [0.093, 10.241, 12.082], [5.793, 3.072, 9.648], [9.495, 9.501, 8.654], [7.973, 9.884, 5.113], [5.726, 4.216, 5.514], [7.394, 2.097, 5.381], [3.8, 10.243, 7.342], [9.167, 1.774, 13.03], [7.485, 3.846, 7.43], [7.397, 5.723, 9.375], [7.238, 3.66, 5.817], [0.405, 1.994, 6.597], [0.051, 2.082, 10.708], [7.008, 6.5, 12.014], [1.698, 5.361, 7.584], [0.95, 9.186, 12.958], [2.68, 9.256, 7.964], [3.289, 3.909, 10.259], [3.198, 10.022, 10.927], [8.172, 2.082, 9.871], [7.784, 0.582, 7.443], [1.443, 4.853, 6.053], [3.001, 4.612, 5.542], [3.123, 0.981, 11.563], [8.394, 4.509, 5.039], [8.338, 4.94, 8.288], [3.43, 1.327, 7.237], [1.965, 6.646, 8.523], [0.536, 7.417, 8.58], [6.274, 10.166, 11.012], [4.382, 4.26, 7.841], [9.46, 4.219, 9.253], [0.031, 8.687, 7.709], [7.431, 8.528, 7.285], [2.435, 9.72, 9.529], [2.423, 9.057, 12.08], [2.519, 0.069, 17.112], [0.649, 3.451, 5.96], [0.347, 5.81, 5.25], [7.056, 9.847, 9.646], [4.195, 2.248, 6.15], [9.213, 5.822, 5.565], [9.158, 5.789, 7.192], [6.639, 5.458, 10.792], [9.852, 1.128, 5.717], [5.065, 5.709, 10.518], [10.498, 1.41, 12.222], [8.248, 0.815, 5.889], [3.086, 7.684, 7.904], [8.273, 8.459, 5.87], [10.147, 2.132, 7.992], [3.499, 5.401, 10.837], [4.304, 3.327, 9.154], [3.798, 1.894, 8.709], [6.885, 2.566, 10.7], [0.824, 7.537, 13.098], [4.754, 9.713, 10.702], [9.215, 1.097, 21.696], [5.291, 9.933, 22.397], [1.397, 6.513, 20.101], [4.017, 2.791, 23.594], [5.49, 6.254, 22.084], [1.581, 9.575, 20.03], [9.61, 7.866, 21.19], [8.738, 5.62, 17.449], [5.057, 8.928, 16.007], [9.073, 7.354, 18.396], [7.349, 9.654, 17.832], [2.911, 7.816, 23.34], [10.009, 4.78, 15.966], [1.123, 4.467, 21.901], [5.384, 2.721, 22.054], [7.844, 1.054, 23.232], [0.453, 6.463, 21.884], [0.064, 9.418, 17.319], [5.654, 2.576, 19.992], [6.072, 0.682, 19.401], [2.67, 4.47, 23.203], [3.472, 9.771, 23.789], [8.886, 3.822, 21.298], [7.187, 6.947, 21.095], [0.052, 2.665, 22.161], [2.295, 1.045, 19.201], [6.09, 8.202, 22.886], [6.939, 6.041, 23.581], [3.877, 4.374, 21.558], [6.405, 4.439, 21.677], [1.072, 4.442, 18.248], [8.805, 9.575, 23.194], [1.216, 8.411, 22.431], [7.102, 7.815, 19.31], [4.879, 6.146, 16.687], [3.244, 1.713, 16.178], [7.411, 3.683, 19.52], [8.066, 7.675, 22.755], [3.986, 3.661, 15.803], [9.213, 2.724, 23.714], [4.063, 10.27, 19.371], [1.54, 2.8, 23.766], [1.641, 6.225, 23.645], [1.195, 0.808, 22.226], [3.839, 5.126, 19.008], [3.465, 8.377, 19.54], [7.273, 5.674, 18.914], [6.237, 3.707, 17.749], [10.302, 9.904, 21.632], [3.944, 7.844, 21.682], [9.577, 9.821, 19.69], [0.18, 3.128, 17.038], [6.228, 0.111, 23.972], [1.786, 8.905, 16.155], [3.104, 7.66, 14.867], [0.418, 1.498, 18.383], [1.655, 2.529, 20.452], [2.181, 4.415, 19.811], [9.289, 0.43, 17.993], [3.714, 3.149, 12.901], [7.977, 4.367, 23.079], [1.519, 2.472, 15.824], [6.508, 0.992, 21.667], [5.182, 7.622, 18.993], [7.843, 1.566, 19.01], [6.738, 2.806, 23.562], [9.369, 6.1, 23.091], [3.894, 0.994, 21.718], [4.096, 6.082, 23.603], [0.321, 8.251, 18.975], [2.77, 1.19, 23.365], [9.189, 1.699, 16.307], [5.249, 5.469, 14.138], [1.142, 9.727, 14.449], [6.442, 9.45, 20.439], [9.066, 5.732, 13.669], [6.278, 10.205, 16.32], [7.155, 0.449, 14.886], [4.723, 7.862, 12.644], [6.684, 7.57, 14.304], [5.354, 0.997, 17.244], [0.387, 7.301, 15.855], [8.356, 1.857, 14.639], [2.213, 7.964, 18.02], [2.975, 7.43, 13.023], [3.623, 4.503, 14.063], [0.282, 6.015, 14.576], [7.437, 3.481, 14.463], [1.854, 5.106, 14.453], [7.273, 5.273, 14.208], [7.473, 5.785, 15.966], [4.643, 4.508, 17.429], [8.992, 3.835, 18.271], [3.111, 5.701, 12.371], [4.95, 7.215, 15.179], [3.225, 2.523, 18.221]]}, "structure_after_r2SCAN": {"cell_angstrom": [10.5, 10.5, 29.0], "elements": "O O O Si O O O Si Si Si O O O O Si O O O O O O O O O O Si Si O O O Si Si O Si O O Si O O O Si Si Si O Si O O Si O O O O O O O O Si O Si O O Si Si O Si O Si Si O Si O O O Hf O O Hf O O Hf O O O Hf O O Hf Hf Hf O O Hf Hf O O O Hf Hf O O O O O O O Hf O Hf Hf Hf O O O O O O O Hf O O Hf O O Hf O Hf O O O Hf Hf O Hf O O O O O O O O Hf Hf O O O O O Nb O O O O O Ga O Ga Ga Nb O O Nb O Nb O O Ga O", "tags": "100111011010110110000010100110101110001000001010011100100010110000110111221221111112122221112211212222122111121212221111221121111111212112222121111111111111111111111111", "positions_angstrom": [[6.388, 1.256, 11.47], [8.244, 7.063, 5.028], [1.873, 1.411, 6.848], [2.995, 1.796, 12.912], [3.584, 0.991, 14.205], [2.487, 6.329, 9.996], [1.326, 9.439, 7.117], [6.372, 7.867, 12.72], [9.672, 2.625, 9.457], [7.905, 9.722, 8.324], [7.094, 4.043, 11.469], [9.821, 8.393, 6.307], [6.976, 9.238, 12.124], [1.371, 1.951, 12.968], [4.308, 3.884, 6.237], [0.151, 10.266, 12.02], [5.819, 3.065, 9.624], [9.495, 9.501, 8.654], [7.973, 9.884, 5.113], [5.726, 4.216, 5.514], [7.394, 2.097, 5.381], [3.8, 10.243, 7.342], [9.237, 1.828, 12.952], [7.485, 3.846, 7.43], [7.413, 5.754, 9.352], [7.238, 3.66, 5.817], [0.405, 1.994, 6.597], [0.124, 2.11, 10.662], [7.059, 6.541, 11.964], [1.698, 5.361, 7.584], [1.008, 9.221, 12.905], [2.68, 9.256, 7.964], [3.322, 3.913, 10.257], [3.243, 10.062, 10.892], [8.205, 2.086, 9.889], [7.784, 0.582, 7.443], [1.443, 4.853, 6.053], [3.001, 4.612, 5.542], [3.18, 1.042, 11.47], [8.394, 4.509, 5.039], [8.338, 4.94, 8.288], [3.43, 1.327, 7.237], [1.965, 6.646, 8.523], [0.536, 7.417, 8.58], [6.302, 10.194, 11.012], [4.382, 4.26, 7.841], [9.458, 4.227, 9.252], [0.031, 8.687, 7.709], [7.431, 8.528, 7.285], [2.452, 9.728, 9.522], [2.498, 9.114, 12.062], [2.634, 0.106, 17.026], [0.649, 3.451, 5.96], [0.347, 5.81, 5.25], [7.064, 9.863, 9.641], [4.195, 2.248, 6.15], [9.213, 5.822, 5.565], [9.158, 5.789, 7.192], [6.664, 5.49, 10.768], [9.852, 1.128, 5.717], [5.094, 5.724, 10.49], [10.571, 1.433, 12.164], [8.248, 0.815, 5.889], [3.086, 7.684, 7.904], [8.273, 8.459, 5.87], [10.147, 2.132, 7.992], [3.532, 5.411, 10.816], [4.324, 3.32, 9.15], [3.798, 1.894, 8.709], [6.908, 2.583, 10.691], [0.892, 7.573, 13.031], [4.792, 9.719, 10.691], [9.343, 1.191, 21.59], [5.419, 10.028, 22.291], [1.507, 6.577, 19.988], [4.146, 2.885, 23.489], [5.618, 6.349, 21.978], [1.716, 9.661, 19.926], [9.748, 7.966, 21.088], [8.892, 5.691, 17.355], [5.146, 8.951, 15.937], [9.215, 7.422, 18.311], [7.516, 9.667, 17.698], [3.039, 7.911, 23.235], [10.101, 4.797, 15.861], [1.251, 4.561, 21.796], [5.512, 2.815, 21.948], [7.973, 1.149, 23.127], [0.581, 6.558, 21.778], [0.18, 9.466, 17.22], [5.804, 2.659, 19.892], [6.192, 0.775, 19.286], [2.799, 4.564, 23.098], [3.6, 9.866, 23.684], [9.025, 3.918, 21.2], [7.318, 7.039, 20.988], [0.18, 2.76, 22.055], [2.424, 1.113, 19.089], [6.218, 8.297, 22.78], [7.067, 6.136, 23.476], [4.005, 4.468, 21.453], [6.533, 4.534, 21.571], [1.29, 4.474, 18.081], [8.933, 9.67, 23.089], [1.344, 8.506, 22.326], [7.244, 7.893, 19.202], [4.971, 6.143, 16.606], [3.394, 1.725, 16.067], [7.561, 3.754, 19.4], [8.194, 7.77, 22.65], [4.113, 3.669, 15.709], [9.342, 2.818, 23.608], [4.202, 10.338, 19.284], [1.668, 2.894, 23.661], [1.769, 6.32, 23.539], [1.323, 0.902, 22.12], [3.987, 5.155, 18.936], [3.605, 8.45, 19.439], [7.427, 5.737, 18.814], [6.392, 3.755, 17.634], [10.43, 9.999, 21.527], [4.072, 7.938, 21.577], [9.709, 9.911, 19.591], [0.325, 3.18, 16.904], [6.356, 0.206, 23.866], [1.886, 8.939, 16.083], [3.181, 7.683, 14.823], [0.547, 1.561, 18.261], [1.765, 2.619, 20.325], [2.294, 4.515, 19.712], [9.424, 0.493, 17.886], [3.778, 3.183, 12.841], [8.105, 4.462, 22.974], [1.679, 2.496, 15.722], [6.636, 1.087, 21.562], [5.319, 7.69, 18.9], [7.971, 1.63, 18.884], [6.866, 2.901, 23.457], [9.497, 6.194, 22.986], [4.022, 1.089, 21.613], [4.224, 6.177, 23.497], [0.447, 8.328, 18.887], [2.898, 1.285, 23.259], [9.314, 1.748, 16.203], [5.345, 5.492, 14.072], [1.193, 9.76, 14.394], [6.582, 9.54, 20.319], [9.153, 5.763, 13.59], [6.412, 10.204, 16.21], [7.269, 0.461, 14.775], [4.798, 7.9, 12.64], [6.777, 7.597, 14.266], [5.514, 1.019, 17.132], [0.474, 7.315, 15.796], [8.433, 1.894, 14.565], [2.332, 8.019, 17.934], [3.048, 7.474, 12.982], [3.71, 4.535, 14.011], [0.368, 6.055, 14.484], [7.516, 3.512, 14.408], [1.931, 5.133, 14.386], [7.365, 5.306, 14.161], [7.586, 5.846, 15.907], [4.76, 4.502, 17.353], [9.17, 3.916, 18.191], [3.18, 5.743, 12.345], [5.032, 7.238, 15.125], [3.425, 2.53, 18.104]]}, "run_times": ["melt and quench of 2 cells with the learned potential PET-MAD, 64 runs (168 atoms): 3,096 to 5,842 s each on 4 vCPUs (AMD EPYC, Intel Xeon).", "r²SCAN relaxation, 127 runs (168 atoms): 116 to 860 s each on 16 vCPUs (AMD EPYC, Intel Xeon).", "HSE06 single point, 4 runs (168 atoms): 423 to 811 s each on 16 vCPUs (AMD EPYC, Intel Xeon)."]}